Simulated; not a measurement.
{"film": "amorphous GeSe", "guest": "Au", "method": "Plane-wave PAW DFT in our DFT code, at Γ, in fixed periodic cells with one added atom of the guest. Many starts were proposed by a learned potential, and r²SCAN found every structure here, with a cutoff of 330 eV, coarse grids and a held total spin. Energies are single points at those structures, with a free spin and the program's search for lower electronic states, in r²SCAN, r²SCAN+rVV10 and PBEsol at 570 eV, and in HSE06 and DD-PBE0 at 510 eV. (The cutoffs are smooth, and the program's warnings quote their upper ends, 10% higher.) Another method may prefer another site, spin or path than r²SCAN's. DD-PBE0 is PBE0 with 1/ε∞ of exact exchange, here 0.11. A full shell with a wide gap was tested for a magnetic state only in r²SCAN. There is no spin–orbit coupling, and no thermal or zero-point term. A cell's highest filled and lowest empty Kohn–Sham levels are given where they lie at the guest, shifted for its images, which can put them outside the gap.", "cells": "The film is modelled by 6 periodic cells, with no surface, which were chosen from 10 for a low energy and a wide gap. First a learned NEP potential quenched them from the melt at a median rate of about 0.5 K/ps under 0.3 GPa, and the learned PET-MAD-S 1.6 annealed those. r²SCAN, in an earlier build of our DFT code, then aged each by keeping whichever of over 100 local disturbances lowered it, and r²SCAN+rVV10 relaxed it to zero stress. This record uses 2 of them.", "check_against_measurements": "We found no measured energy of solution or charge level to check these against. In As₂Se₃, cells with Cu, Ag or Au are stablest at −1 at mid-gap, while tracers of all three drift as about +1 in the real glass. In HSE06, +1 lies under 0.1 eV higher (4% of the gap or less). The guest's Bader charge is nearly the same at both, so the glass holds the two further electrons. Ten ions' bonds in silica, two silicate glasses and As₂Se₃ were a mean of 3.7% from those in X-ray absorption, and mostly too long, which missed our mark of 3%. The measured ions have compensating charges nearby, which these lack, and six are in a glass of another composition.", "known_errors": "Cells scatter by a median 0.14 eV, and in 10 trials another seed's first search moved the stablest energy by a mean of 0.15 eV (each about 6% of a typical one), and at worst by 0.65 eV. In cells four times as large, 9 energies at charge +1 moved by a mean of 0.02 eV (about 1%), 16 at +2 by 0.10 eV (2%), and 10 at higher charges by 0.25 eV (5%), and at worst by 0.53 eV. About a tenth of charged sites have a potential that is centred away from the guest, and can be further off. VASP's r²SCAN, at the same structures, differed from 21 energies of solution by a mean of 0.04 eV (1.5%). A search twice as hard found a site over 0.1 eV lower for 16 of 81 charges, and ended that much higher for 3. Real films have rarer and deeper sites, and other defects, than a few small cells do, and their density may differ.", "film_alone": {"atoms_in_a_cell": {"Ge": 52, "Se": 52}, "density_g_per_cm3": 4.72, "r²SCAN_permittivity_at_Γ_as_a_median_of_three_cells": {"static": 15.19, "optical": 8.98}, "gap_at_Γ_eV": {"r²SCAN": 0.98, "r²SCAN+rVV10": 0.97, "PBEsol": 0.78, "HSE06": 1.33, "DD-PBE0": 1.3}}, "definitions": "An energy of solution is that of moving one atom from its own crystal (fcc Au, relaxed in each semilocal method on a dense mesh), or from the vacuum, to the lowest site found in a cell. Any electrons go to or from the middle of that method's gap. A real contact sets another Fermi level, and each eV higher adds the charge × 1 eV, so a negative energy needn't mean that the metal dissolves. A charge is the whole cell's, and needn't be the guest's oxidation state. Its images are corrected by Kumagai and Oba's scheme. Charges from −1 to +3 were tried. A learned potential relaxed over 100 starts in a cell, in its voids and its bonds, and at each charge r²SCAN relaxed the lowest few and some others. The guest replaces no atom, so a slow reaction with the film could end lower. A charge has values only if r²SCAN leaves no loose electron, hole or spin in the film in at least half of the cells, though the film's own bonds may take up or give a pair of electrons. A level under 0 or over the gap lies in a band. Two of the film's atoms count as bonded up to 0.33 Å over their covalent radii's sum, unless both are Si, Ge, B or P and they share two or more N, O or C neighbours. A bond is listed as broken or made only if their distance also changes by over 0.5 Å, and a metal's contacts with metals, Si or Ge aren't listed.", "stablest_charge_at_mid-gap": {"r²SCAN": "−1", "r²SCAN+rVV10": "−1", "PBEsol": "−1", "HSE06": "−1", "DD-PBE0": "−1"}, "its_mean_energy_of_solution_eV": {"from_its_crystal": {"r²SCAN": 0.03, "r²SCAN+rVV10": -0.01, "PBEsol": -0.11}, "from_the_free_atom": {"r²SCAN": -3.4, "r²SCAN+rVV10": -3.83, "PBEsol": -3.85, "HSE06": -2.81, "DD-PBE0": -2.91}}, "references'_moments_μB": {"the_free_atom": 1.0}, "mean_charge_levels_over_the_valence_edge_eV": {"r²SCAN": {"+3/+1": -0.09, "+1/−1": 0.46}, "r²SCAN+rVV10": {"+3/+1": -0.1, "+1/−1": 0.44}, "PBEsol": {"+3/+1": -0.13, "+1/−1": 0.37}, "HSE06": {"+3/+1": 0.1, "+1/−1": 0.65}, "DD-PBE0": {"+3/+1": 0.09, "+1/−1": 0.62}}, "methods_agree_on": {"the_stablest_charge": true, "the_sign_from_its_crystal": false, "the_sign_from_the_free_atom": true}, "by_charge": {"−1": {"mean_from_its_crystal_eV": {"r²SCAN": 0.03, "r²SCAN+rVV10": -0.01, "PBEsol": -0.11}, "mean_from_the_free_atom_eV": {"r²SCAN": -3.4, "r²SCAN+rVV10": -3.83, "PBEsol": -3.85, "HSE06": -2.81, "DD-PBE0": -2.91}, "r²SCAN_lowest_sites": {"cell 1": {"from_its_crystal_eV": -0.19, "charge_correction_in_that_eV": 0.09, "film's_bonds_changed": {"broken": {"Ge–Ge": 1}}, "neighbours_Å": "Ge 2.47, Ge 2.49, Ge 2.70, Se 2.78, Ge 3.06", "guest's_Bader_charge_e": -0.4, "cell's_moment_μB": 0, "atoms_within_3.6_Å_of_the_guest_xyz": "Ge -0.98 0.47 2.21; Ge 1.32 -0.76 -1.97; Ge 1.77 -1.30 1.57; Se -0.93 2.31 -1.23; Ge -2.71 -1.37 -0.36; Se 2.41 2.38 -0.74; Ge -3.03 1.02 -1.39"}, "cell 2": {"from_its_crystal_eV": 0.24, "charge_correction_in_that_eV": 0.09, "film's_bonds_changed": {"broken": {"Ge–Se": 1}}, "neighbours_Å": "Ge 2.44, Se 2.58, Ge 2.85, Se 2.86, Se 3.05", "guest's_Bader_charge_e": -0.2, "cell's_moment_μB": 0, "atoms_within_3.6_Å_of_the_guest_xyz": "Ge -1.19 1.54 -1.48; Se 1.94 -1.16 1.25; Ge -1.41 -2.48 0.12; Se -1.41 0.93 2.31; Se 1.59 2.59 0.30; Ge 1.14 -2.97 -0.16; Se 1.86 -1.96 -2.32"}}}, "0": {"mean_from_its_crystal_eV": {"r²SCAN": 0.16, "r²SCAN+rVV10": 0.13, "PBEsol": -0.01}, "mean_from_the_free_atom_eV": {"r²SCAN": -3.26, "r²SCAN+rVV10": -3.69, "PBEsol": -3.74, "HSE06": -2.59, "DD-PBE0": -2.72}, "r²SCAN_lowest_sites": {"cell 1": {"from_its_crystal_eV": 0.08, "film's_bonds_changed": {"broken": {"Ge–Ge": 1}}, "neighbours_Å": "Ge 2.49, Ge 2.50, Ge 2.57, Se 2.63", "guest's_Bader_charge_e": -0.34, "cell's_moment_μB": 1.0, "guest's_Hirshfeld_moment_μB": 0.13, "atoms_within_3.6_Å_of_the_guest_xyz": "Ge 1.19 -0.78 -2.04; Ge -1.19 0.48 2.14; Ge 1.62 -1.10 1.67; Se -1.07 2.05 -1.25; Ge -3.03 -1.40 -0.45; Se 2.23 2.40 -0.83"}, "cell 2": {"from_its_crystal_eV": 0.25, "film's_bonds_changed": {"broken": {"Ge–Se": 1}, "made": {"Ge–Se": 1}}, "neighbours_Å": "Ge 2.42, Ge 2.56, Se 2.57, Se 2.72, Ge 3.10, Se 3.14", "guest's_Bader_charge_e": -0.22, "cell's_moment_μB": 1.0, "atoms_within_3.6_Å_of_the_guest_xyz": "Ge -0.13 1.67 -1.75; Ge 1.47 -0.97 -1.86; Se 0.05 -1.61 2.00; Se -1.46 1.75 1.49; Ge 2.43 1.52 1.19; Se -2.43 -1.50 -1.32"}}}, "+1": {"mean_from_its_crystal_eV": {"r²SCAN": 0.09, "r²SCAN+rVV10": 0.08, "PBEsol": -0.07}, "mean_from_the_free_atom_eV": {"r²SCAN": -3.33, "r²SCAN+rVV10": -3.74, "PBEsol": -3.8, "HSE06": -2.78, "DD-PBE0": -2.85}, "r²SCAN_lowest_sites": {"cell 1": {"from_its_crystal_eV": 0.09, "charge_correction_in_that_eV": 0.05, "film's_bonds_changed": {"broken": {"Ge–Ge": 1}, "made": {"Ge–Se": 1}}, "neighbours_Å": "Ge 2.43, Ge 2.43, Ge 2.60, Se 3.13", "guest's_Bader_charge_e": -0.41, "cell's_moment_μB": 0, "atoms_within_3.6_Å_of_the_guest_xyz": "Ge -0.52 -1.98 -1.31; Ge 0.96 0.55 2.16; Ge 0.69 1.84 -1.71; Se 2.83 0.40 -1.26; Ge -2.73 1.70 0.47"}, "cell 2": {"from_its_crystal_eV": 0.09, "charge_correction_in_that_eV": 0.06, "film's_bonds_changed": {"broken": {"Ge–Se": 1}, "made": {"Ge–Se": 1}}, "neighbours_Å": "Ge 2.42, Ge 2.56, Se 2.58, Se 2.71, Ge 3.11, Se 3.15", "guest's_Bader_charge_e": -0.22, "cell's_moment_μB": 0, "atoms_within_3.6_Å_of_the_guest_xyz": "Ge -0.09 1.65 -1.76; Ge 1.46 -0.99 -1.86; Se 0.02 -1.57 2.05; Se -1.42 1.77 1.49; Ge 2.46 1.50 1.18; Se -2.42 -1.52 -1.33"}}}, "+3": {"mean_from_its_crystal_eV": {"r²SCAN": 1.25, "r²SCAN+rVV10": 1.25, "PBEsol": 0.97}, "mean_from_the_free_atom_eV": {"r²SCAN": -2.18, "r²SCAN+rVV10": -2.57, "PBEsol": -2.76, "HSE06": -1.65, "DD-PBE0": -1.73}, "r²SCAN_lowest_sites": {"cell 1": {"from_its_crystal_eV": 1.52, "charge_correction_in_that_eV": 0.63, "film's_bonds_changed": {"broken": {"Ge–Ge": 2}, "made": {"Ge–Se": 1}}, "neighbours_Å": "Ge 2.40, Ge 2.42, Ge 2.61, Se 2.92", "guest's_Bader_charge_e": -0.35, "cell's_moment_μB": 0, "atoms_within_3.6_Å_of_the_guest_xyz": "Ge 0.98 -0.70 -2.08; Ge 0.30 0.97 2.19; Ge -1.54 1.97 -0.73; Se -1.99 -2.10 0.38; Se 2.66 0.60 1.96"}, "cell 2": {"from_its_crystal_eV": 0.98, "charge_correction_in_that_eV": 0.47, "film's_bonds_changed": {"broken": {"Ge–Se": 1}, "made": {"Ge–Se": 2}}, "neighbours_Å": "Ge 2.42, Ge 2.55, Se 2.60, Se 2.70, Se 3.07, Ge 3.12", "guest's_Bader_charge_e": -0.2, "cell's_moment_μB": 0, "atoms_within_3.6_Å_of_the_guest_xyz": "Ge -0.09 1.66 -1.76; Ge 1.41 -1.01 -1.87; Se 0.03 -1.58 2.06; Se -1.39 1.77 1.49; Se -2.36 -1.52 -1.25; Ge 2.49 1.48 1.16"}}}}, "charges_with_no_value": {"+2": "In r²SCAN a hole lies in the film, or in a new bond between its anions, in most or all of the cells."}, "doubts": ["Some of these results are doubtful; see the notes after them."], "notes_on_the_results": {"doubts": ["No lower charge than the stablest was tried.", "At charge 0 in cell 2, in PBEsol, an electron lies in the film, away from the guest.", "At charge 0 in cell 2, in r²SCAN, r²SCAN+rVV10, HSE06 and DD-PBE0, much of the spin lies in the film, away from the guest.", "At charge 0 in cell 2, the program questions the state or energy in r²SCAN, r²SCAN+rVV10 and PBEsol (unconfirmed_state)."]}, "run_times": ["the guest's starting places, by geometry alone, 2 runs: 10 s each on 4 vCPUs (AMD EPYC 9755).", "relaxations with a learned potential, and not DFT, 20 runs (105 atoms): 2 to 22 s each on one shared H100.", "relaxations at each charge, in r²SCAN at the searches' cutoff, in our DFT code, 2 runs (105 atoms): 152 to 203 s each on one H100.", "single points in r²SCAN, then r²SCAN+rVV10, then PBEsol, with the search for lower states, in our DFT code, 10 runs (104 to 105 atoms): 242 to 1,685 s each on 8 vCPUs (AMD EPYC, AMD EPYC 9755).", "single points in HSE06, then DD-PBE0, with the search for lower states, in our DFT code, 2 runs (104 atoms): 42 to 49 s each on one H200.", "single points in HSE06, then DD-PBE0, with the search for lower states, in our DFT code, 8 runs (105 atoms): 49 to 74 s each on one H100.", "relaxations of the film with the guest taken out, in r²SCAN at the searches' cutoff, in our DFT code, 2 runs (104 atoms): 735 to 1,412 s each on 4 vCPUs (AMD EPYC 9755).", "single points in r²SCAN, with the search for lower states, in our DFT code, 2 runs (104 atoms): 177 to 424 s each on 8 vCPUs (AMD EPYC 9755).", "the free atom in r²SCAN, in our DFT code (1 atoms): 26 s on 8 vCPUs (AMD EPYC).", "the free atom in r²SCAN+rVV10, in our DFT code (1 atoms): 33 s on 8 vCPUs (AMD EPYC).", "the free atom in PBEsol, in our DFT code (1 atoms): 16 s on 8 vCPUs (AMD EPYC).", "the free atom in HSE06, in our DFT code (1 atoms): 22 s on 8 vCPUs (AMD EPYC).", "the free atom in DD-PBE0, in our DFT code (1 atoms): 27 s on 8 vCPUs (AMD EPYC 9755).", "the guest's own crystal, relaxed in r²SCAN, in our DFT code (1 atoms): 10 s on 8 vCPUs (AMD EPYC).", "the guest's own crystal, relaxed in r²SCAN+rVV10, in our DFT code (1 atoms): 11 s on 8 vCPUs (AMD EPYC).", "the guest's own crystal, relaxed in PBEsol, in our DFT code (1 atoms): 8 s on 8 vCPUs (AMD EPYC)."]}